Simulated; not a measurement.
{"formula": "LaGd(PO4)2", "space_group": "I-4m2", "property": "electric field gradients and quadrupole couplings", "method": {"name": "r²SCAN", "program": "dft", "known_error": "In our tests on 74 crystals, none a known magnet or with a U, 83 quadrupole couplings lay typically 10% from the measured ones, but small ones can be far off, and in four salts with nearly degenerate d orbitals Fe's Mössbauer splittings were mostly 1.6 to 3 times too large."}, "notes": ["The gradients are for atoms at rest. Vzz is the tensor's principal value of largest size. A coupling is the size of eQVzz/h, for the isotope's tabulated quadrupole moment Q (Stone, IAEA, INDC(NDS)-0833, 2021). A site's number counts its element's sites in the structure's order.", "Spin–orbit coupling is left out, which can move the gradients at and beside Gd. In our tests it moved some heavy elements' by next to nothing, and Bi's in Bi₂Se₃ by over half.", "The gradient at Gd is less sure than the known error says: in our tests on three metals, Gd's was 0.4 to 1.6 times the measured one.", "The gradients are those of the magnetic state, whose order, uneven filling of the orbitals or slight distortion can give a site a gradient or an asymmetry that the structure's symmetry forbids. Where it makes a site's atoms differ, the largest is given. An NQR line leaves out the hyperfine field of that order, which would split it.", "The remaining notes are on the crystal's structure and ground state.", "The gap in r²SCAN is typically 20 to 30% too narrow, by our tests.", "r²SCAN can choose the wrong magnetic order, or give one to a crystal that really has none."], "caution": "The crystal's structure or ground state is in some doubt; see the notes after the results.", "structure": {"cell": {"a": 7.117, "c": 6.211}, "sites": [["La", "2a", 0, 0, 0], ["Gd", "2c", 0, 0.5, 0.25], ["P", "2b", 0, 0, 0.5], ["P", "2d", 0, 0.5, 0.75], ["O", "8i", 0.1737, 0, 0.6498], ["O", "8i", 0.3317, 0, 0.0938]], "relaxed_in": "r²SCAN", "starting_structure": "a guess, made by putting other elements into another crystal's structure, and relaxing or resizing it with learned potentials"}, "values": {"sites": {"La": {"Vzz_1e21_V_per_m2": -7.24, "asymmetry": 0.0, "Vzz_axis": "along c", "isotope": "139La", "quadrupole_coupling_size_MHz": 36.1, "highest_NQR_line_MHz": 7.73}, "Gd": {"Vzz_1e21_V_per_m2": -11.1, "asymmetry": 0.0, "isotope": "155Gd", "quadrupole_coupling_size_MHz": 341, "highest_NQR_line_MHz": 171}, "P1": {"Vzz_1e21_V_per_m2": -0.39, "asymmetry": 0.0}, "P2": {"Vzz_1e21_V_per_m2": -1.43, "asymmetry": 0.0}, "O1": {"Vzz_1e21_V_per_m2": 9.29, "asymmetry": 0.09, "isotope": "17O", "quadrupole_coupling_size_MHz": 5.75, "highest_NQR_line_MHz": 1.72}, "O2": {"Vzz_1e21_V_per_m2": 8.61, "asymmetry": 0.11, "isotope": "17O", "quadrupole_coupling_size_MHz": 5.33, "highest_NQR_line_MHz": 1.59}}}, "ground_state": {"method": "r²SCAN", "program": "dft", "energy_above_hull_meV_per_atom": 35, "magnetic_order": "ferromagnetic", "kind_of_order_is_decided_in_this_method": false}, "notes_on_the_results": {"notes": ["The remaining notes are on the crystal's structure and ground state.", "The magnetic order is undecided, since the lowest states are too close to rank with confidence."]}, "run_times": {"this_property": ["r²SCAN single point with electric field gradients (12 atoms, 256 k-points, spin-polarised): 70 s on 4 vCPUs (Intel Xeon)."]}}